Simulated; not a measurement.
{"property": "formation energy and charge levels of a defect in a 2D semiconductor or insulator", "host": "monolayer WSSe (Janus 2H)", "formula": "WSSe", "defect": "an adatom of Pd on the S face", "symbol": "Pd_ad", "series": ["Adatoms on the S face, in monolayer WSSe, with what is put in changing", "Monolayers with Pd as an adatom, with the host changing"], "method": "Plane-wave PAW DFT in our DFT code, on a free-standing monolayer that repeats only in its plane, with no symmetry and no vibrations. r²SCAN+rVV10 made 89 rough relaxations in a cell of 48 sites at one k-point, from different sites, remade bonds, random moves and net spins, and from the lowest neutral shapes among 120 relaxations in a learned potential. The search had no starts from the learned potential PET-MAD. In 3,051 other cases its starts gave a neutral form over 0.1 eV (4% of a typical gap) below the other first starts' in 1.0%, and such a form of another defect in 2.4%. That test covered only neutral states. r²SCAN+rVV10 relaxed the lowest few at each charge in the main cell of 108 sites at Γ, and HSE06, which has no dispersion here, relaxed the lowest few of those, and each charge's shape at the next. r²SCAN+rVV10 also tried HSE06's lowest. rev-vdW-DF2 relaxed only r²SCAN+rVV10's lowest, or failing that HSE06's. Each of these three functionals has its own lattice, which is held. Forces were brought under 0.025 eV/Å. The charges from −2 to +2 were tried. The screened hybrid is a single point on HSE06's structure. It is r²SCAN with a share of exact exchange that follows the sheet's calculated screening, from 7% at short range to 100% at long range. Spin–orbit coupling is only in the values that name it, which are single points with any moment along the normal. Each listed charge's lowest state in the main cell was tested by our DFT code's search for lower electronic states. A charged cell is corrected to a lone defect by our own form of the dielectric-slab correction (after Komsa and others, Phys. Rev. X 4, 031044), with r²SCAN+rVV10's static polarisabilities and the far atoms' potentials.", "lab_check_and_known_error": "This kind missed its lab check for levels, sites and ionisation energies, and passed it for the type of doping. The levels were measured by tunnelling in Mo and W dichalcogenides on substrates, while these sheets are free, and are themselves uncertain by 0.1 to 0.35 eV. With spin–orbit shifts added, HSE06's one-electron levels missed 21 measured depths by 0.30 eV on average (14% of the gap, against a mark of 10%), mostly by being shallower, and ordered 87% of clearly different pairs rightly. Its charge transition levels missed 12 by 0.29 eV (15%), the screened hybrid's by 0.27 (14%), and both ordered only 55% rightly. HSE06 had the measured type of doping in 24 of 26 cases, and the site, shape or spin in 10 of 14, some of them measured on thicker crystals, and two hosts' ionisation energies missed by 3% on average. Before doubtful measurements were set aside those were 25 of 29, 10 of 15 and, for three hosts, 6%. No formation energy was checked against a measurement. In r²SCAN+rVV10, and mostly in Mo and W dichalcogenides, a cell about twice as large moved formation energies and levels by 0.02 eV on average (under 1% of the mean energy or gap), though a shallow carrier's can move by 0.2. In that functional VASP repeated 49 formation energies to 0.02 eV on average (0.7% of their mean size), and 99 levels to under 0.01 eV (0.3% of the gap). In 59 cases from across this kind, a search with three times the starts found an HSE06 state that was over 0.1 eV lower (4% of a typical gap) at 10 of 195 charges, by up to 0.85 eV, though at none in a Mo or W dichalcogenide.", "definitions": "A defect counts as named while its guests stay near their sites and no other atom leaves its own by most of a bond. Other defects of the same atoms, such as swaps, weren't searched in full. Charge transition levels are thermodynamic, between the lowest shapes and spins found at each charge, and include the weakly screened energy of charging a sheet in vacuum. Of the band gaps, only the screened hybrid's and G₀W₀'s have that energy too, so a level just beyond another method's edge (a negative depth) can be inside a free sheet's gap. The screened hybrid's depths can be a few tenths of an eV too large, as its gap is mostly wider than G₀W₀'s and lacks spin–orbit coupling. A substrate or a dielectric would narrow the gap, and make donors and acceptors shallower. A carrier spreads over the cell if its mean weight on the outer half of the atoms is over 60% of that on all. A charge that is only such a carrier isn't counted, and a method that doesn't hold a charge has no value for its levels. A defect that is positive at mid-gap acts as a donor, and one that is negative as an acceptor, while a neutral one may still be a deep trap. There two charges are given where a level lies within 0.1 eV, and a neutral defect's spread carrier counts as given up. The screening length is 2π times the in-plane polarisability. One-electron levels are Kohn–Sham eigenvalues above that method's valence band, aligned by the far atoms with no charge correction. They're among the ten bands on either side of the last filled one, less those that spread over the cell. Without spin or spin–orbit coupling each holds two electrons. HSE06's solid reservoirs have r²SCAN+rVV10's cells, which are scaled to its own minimum unless they hold layers, chains or molecules. In a limit that is rich in one of the host's elements, the monolayer sets the other's, and no further compound is considered. A method in which the monolayer is unstable against its elements has no such limits. Heights count from the bent sheet, and nearest atoms are in Å from the defect's middle, with z along the normal. Moments are Hirshfeld's. A small v is a vacancy.", "notes": ["HSE06 suits metals poorly, so its formation energies that rest on metallic Pd are less sure, though the levels don't rest on that. In HSE06, r²SCAN+rVV10 and rev-vdW-DF2 that metal has a cohesion of about 3.0, 4.4 and 4.0 eV an atom.", "At the charge +2, HSE06 didn't hold a further hole at the defect.", "At the charge -1, r²SCAN+rVV10 didn't hold a further electron at the defect.", "At the charge -2, r²SCAN+rVV10 didn't hold a further electron at the defect."], "host_values": {"vacuum": "Energies count from the mean of the two faces' vacuum levels. In HSE06 that of the S face, at positive z, lies 0.74 eV above the Se face's.", "lattice_constants_Å": {"HSE06": [3.222], "r²SCAN+rVV10": [3.234], "rev-vdW-DF2": [3.238]}, "bonds_in_HSE06_Å": {"W–S": [2.41], "W–Se": [2.52]}, "band_gap_eV": {"HSE06": 2.24, "screened hybrid": 2.76, "r²SCAN+rVV10": 1.85, "rev-vdW-DF2": 1.74, "r²SCAN+rVV10 with spin–orbit coupling": 1.58, "G₀W₀ from r²SCAN, on HSE06's structure": 2.54}, "valence_band_from_the_vacuum_eV": {"HSE06": -5.82, "screened hybrid": -6.12, "r²SCAN+rVV10": -5.67, "rev-vdW-DF2": -5.64, "r²SCAN+rVV10 with spin–orbit coupling": -5.43}, "static_screening_length_in_r²SCAN+rVV10_Å": 41.2, "formation_energy_eV_per_formula_unit": {"HSE06": -2.31, "r²SCAN+rVV10": -2.05, "rev-vdW-DF2": -1.95}}, "formation_energy_when_neutral_eV": {"from fcc Pd": {"HSE06": 1.41, "r²SCAN+rVV10": 1.91, "rev-vdW-DF2": 1.79}}, "energy_released_as_the_free_neutral_atom_joins_the_sheet_eV": {"HSE06": 1.54, "r²SCAN+rVV10": 2.52, "rev-vdW-DF2": 2.23}, "charge_with_the_Fermi_level_at_mid_gap": {"HSE06": "0", "screened hybrid": "0", "r²SCAN+rVV10": "0", "rev-vdW-DF2": "0"}, "charges_stable_within_the_gap": {"HSE06": [0], "screened hybrid": [1, 0]}, "charge_transition_levels": [{"transition": "(+1/0)", "from_the_vacuum_eV": {"HSE06": -5.84, "screened hybrid": -5.88, "r²SCAN+rVV10": -5.84, "rev-vdW-DF2": -5.91}, "above_the_valence_band_eV": {"HSE06": -0.03, "screened hybrid": 0.24, "r²SCAN+rVV10": -0.17, "rev-vdW-DF2": -0.27}, "below_the_conduction_band_eV": {"HSE06": 2.27, "screened hybrid": 2.52, "r²SCAN+rVV10": 2.02, "rev-vdW-DF2": 2.01}}], "agreement_of_the_methods": "HSE06, r²SCAN+rVV10 and rev-vdW-DF2 agree on the sign of the formation energy from the elements, and span 0.50 eV, or 26% of the largest. HSE06, screened hybrid, r²SCAN+rVV10 and rev-vdW-DF2 agree on its charge at mid-gap. From the vacuum, the 4 functionals' (+1/0) levels span 0.07 eV, or 3% of HSE06's gap.", "states": [{"charge": 1, "method": "HSE06", "net_spin_μB": 1, "structure": "One Pd lies 1.36 Å beyond the sheet's outer plane of atoms, in line with a site of W along the normal, with 3 S at 2.40 Å and 1 W at 2.81 Å.", "largest_moments_μB": ["Pd 0.37", "S 0.06", "S 0.06", "S 0.06", "W 0.05", "W 0.05", "W 0.05"], "Bader_charges_e": ["Pd +0.27"], "one_electron_levels_in_the_gap_eV": {"HSE06": ["0.52: down, empty, 36% on W, 30% on Pd, 27% on S, 7% on Se"]}, "charge_correction_eV": 0.84, "nearest_atoms": ["Pd 0.00 0.00 3.03", "S -1.70 -0.99 1.66", "S 0.00 1.97 1.67", "S 1.71 -0.99 1.67", "W 0.00 0.00 0.22"]}, {"charge": 0, "method": "HSE06", "net_spin_μB": 0, "structure": "One Pd lies 1.33 Å beyond the sheet's outer plane of atoms, in line with a site of W along the normal, with 3 S at 2.36 Å and 1 W at 2.79 Å.", "Bader_charges_e": ["Pd +0.12"], "one_electron_levels_in_the_gap_eV": {"HSE06": ["0.05 (×2): filled, 56% on W, 16% on Pd, 15% on S, 13% on Se", "0.16: filled, 41% on W, 27% on S, 24% on Pd, 8% on Se"], "r²SCAN+rVV10 with spin–orbit coupling": []}, "nearest_atoms": ["Pd 0.00 0.00 2.98", "S 0.00 1.97 1.69", "S 1.71 -0.99 1.69", "S -1.70 -0.99 1.69", "W 0.00 0.00 0.19"]}], "lowest_neutral_shapes_of_the_search": [{"method": "r²SCAN+rVV10, roughly, in the small cell", "above_the_lowest_eV": 0.0, "net_spin_μB": 0, "structure": "One Pd lies 1.28 Å beyond the sheet's outer plane of atoms, in line with a site of W along the normal, with 3 S at 2.33 Å and 1 W at 2.77 Å."}, {"method": "r²SCAN+rVV10, roughly, in the small cell", "above_the_lowest_eV": 0.41, "net_spin_μB": 0, "structure": "One Pd lies 1.49 Å beyond the sheet's outer plane of atoms, in a hollow, with 3 S at 2.38 (×2) and 2.40 Å and 3 W at 3.54 (×2) and 3.56 Å."}, {"method": "r²SCAN+rVV10, roughly, in the small cell", "above_the_lowest_eV": 0.6, "net_spin_μB": 0, "structure": "One Pd lies 2.13 Å beyond the sheet's outer plane of atoms, in line with a site of S along the normal, with 1 S at 2.14 Å."}], "run_times": ["r²SCAN+rVV10 single point in our DFT code (48 atoms): 16 s on 4 vCPUs (AMD EPYC).", "r²SCAN+rVV10 rough relaxations of the search, up to eight in turn, in our DFT code, 17 runs (49 atoms): 90 to 2,888 s each on 4 vCPUs (AMD EPYC 9755).", "relaxations with a learned potential, and not DFT (49 atoms): 8 s on one shared H100.", "r²SCAN+rVV10 single point in our DFT code, 4 runs (108 to 109 atoms): 33 to 137 s each on 16 vCPUs (AMD EPYC, AMD EPYC 9755).", "r²SCAN+rVV10 relaxation in our DFT code, 12 runs (109 atoms): 78 to 503 s each on 16 vCPUs (AMD EPYC 9755, Intel Xeon 6975P-C).", "HSE06 single point in our DFT code (108 atoms): 14 s on one H200.", "HSE06 relaxation in our DFT code, 3 runs (109 atoms): 14 to 20 s each on one H100.", "HSE06 search for a lower electronic state in our DFT code, 3 runs (109 atoms): 40 to 258 s each on one H100.", "r²SCAN+rVV10 search for a lower electronic state in our DFT code, 3 runs (109 atoms): 360 to 662 s each on 16 vCPUs (AMD EPYC 9755).", "screened hybrid single point in our DFT code (108 atoms): 34 s on one H200.", "screened hybrid single point with a search for a lower electronic state in our DFT code, 2 runs (109 atoms): 40 to 96 s each on one H100.", "rev-vdW-DF2 single point in our DFT code (108 atoms): 26 s on 16 vCPUs (AMD EPYC).", "rev-vdW-DF2 relaxation with a search for a lower electronic state in our DFT code, 2 runs (109 atoms): 135 to 268 s each on 16 vCPUs (AMD EPYC 9755).", "r²SCAN+rVV10 spin–orbit single point in our DFT code (108 atoms): 15 s on one H200.", "r²SCAN+rVV10 spin–orbit single point with a search for a lower electronic state in our DFT code, 2 runs (109 atoms): 19 to 41 s each on one H100."]}